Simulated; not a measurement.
{"material": "amorphous Ge₃₇Te₆₃", "nominal_atomic_percent": {"Ge": 37.0, "Te": 63.0}, "how_its_cells_were_made": "A learned potential (a NEP) cooled 6 melts of about 100 atoms (starting temperature 1200 K) at 0.7 to 2.1 K/ps, under 0.3 GPa, and another, PET-MAD, annealed them. VASP, in r²SCAN+rVV10 without spin, then relaxed each glass's atoms and volume at 0 K. The melts were cooled under a load, which was chosen to bring six trial glasses near their measured densities. So fast a quench leaves more disorder than a real glass has, and the composition may really crystallise or unmix.", "cell": "Number 6 of 6. One cell's values scatter about the glass's.", "atoms_in_the_cell": {"Ge": 37, "Te": 63}, "structure": {"method": "A learned potential's quench, last relaxed in r²SCAN+rVV10 by our DFT code.", "cubic_cell_side_angstrom": 14.849, "positions_angstrom": {"Ge": [[14.68, 7.69, 3.68], [10.77, 7.48, 10.5], [14.29, 11.76, 12.44], [11.07, 9.74, 13.29], [9.06, 6.57, 13.09], [0.08, 2.8, 10.14], [1.54, 3.82, 3.38], [4.08, 1.06, 2.41], [11.63, 2.79, 8.25], [8.69, 5.77, 7.24], [11.91, 8.08, 6.47], [11.1, 13.93, 7.72], [10.52, 14.17, 5.17], [11.44, 0.3, 1.8], [2.95, 6.91, 11.12], [8.58, 1.35, 14.12], [7.39, 1.07, 4.74], [14.34, 0.36, 7.92], [3.87, 9.15, 3.33], [8.19, 4.08, 9.04], [2.21, 9.26, 10.97], [3.34, 12.09, 13.18], [0.05, 3.43, 14.14], [5.26, 7.87, 7.68], [1.26, 0.3, 4.61], [7.39, 14.35, 10.55], [7.11, 12.95, 7.19], [5.23, 13.65, 14.0], [2.23, 6.67, 6.07], [5.85, 1.79, 13.95], [6.01, 6.07, 4.46], [4.27, 12.64, 4.55], [3.83, 11.96, 9.19], [4.57, 10.04, 1.12], [11.43, 8.79, 2.46], [0.84, 1.33, 0.56], [11.09, 14.08, 12.99]], "Te": [[6.65, 0.88, 2.14], [5.84, 12.28, 1.46], [9.49, 13.81, 0.25], [14.46, 8.56, 6.15], [12.92, 1.03, 10.08], [12.11, 13.02, 3.47], [5.46, 6.98, 10.32], [12.55, 11.71, 6.77], [2.36, 10.73, 4.69], [8.0, 8.14, 7.85], [8.21, 7.57, 1.06], [9.79, 10.15, 0.95], [9.97, 1.61, 3.86], [11.33, 5.63, 7.24], [5.59, 0.21, 7.68], [13.38, 0.17, 13.99], [11.79, 7.04, 13.02], [10.33, 9.29, 4.78], [9.93, 4.86, 10.85], [9.59, 0.96, 11.65], [4.57, 10.35, 11.57], [3.21, 13.83, 6.83], [7.99, 13.18, 4.73], [5.17, 1.06, 11.46], [0.55, 4.55, 5.78], [2.04, 5.53, 9.07], [2.19, 9.89, 8.46], [0.42, 6.04, 14.37], [1.49, 13.19, 11.63], [14.2, 5.27, 9.55], [9.06, 1.85, 7.99], [8.88, 9.03, 11.75], [12.86, 1.58, 6.14], [3.28, 2.62, 0.49], [2.39, 6.96, 3.07], [1.71, 1.63, 8.44], [4.96, 4.92, 2.37], [7.04, 12.45, 12.44], [11.81, 9.54, 8.67], [5.73, 3.76, 10.27], [10.42, 3.13, 0.26], [6.58, 4.36, 13.13], [11.31, 6.32, 1.75], [7.44, 4.61, 1.09], [12.45, 3.13, 13.1], [6.04, 8.47, 14.41], [9.11, 12.4, 8.73], [11.95, 12.28, 11.24], [1.61, 2.63, 12.16], [13.88, 9.55, 2.05], [5.59, 10.9, 7.38], [2.57, 13.76, 2.61], [4.7, 5.31, 6.58], [0.09, 12.63, 7.9], [2.27, 10.37, 14.85], [14.54, 1.88, 2.89], [13.22, 5.52, 3.74], [14.68, 9.22, 12.07], [3.04, 6.03, 13.6], [6.14, 8.68, 4.53], [8.32, 4.97, 4.78], [13.83, 12.39, 0.09], [3.34, 2.14, 4.68]]}}, "density": {"method": "The volume that VASP's r²SCAN+rVV10 gave after the learned potential's quench.", "known_error": "It was about 4% under the measured density in 32 chalcogenide glasses and films.", "g_per_cm3": 5.44}, "thermal_conductivity": {"method": "Calculated by the harmonic theory of Allen and Feldman, in r²SCAN+rVV10 without spin, by our plane-wave PAW DFT code. That relaxed the cell's atoms again at its volume, to 0.003 eV/Å, and found its force constants by perturbation theory, at 300 eV and Γ. They were interpolated to 4×4×4 wavevectors. The long-ranged forces of the Born charges are left out in this cell, where the filled and empty levels at that k-point, which may be a defect's, lie within 0.5 eV, and the levels there are smeared by 0.05 eV. A mode's diffusivity sums its couplings to the others by the heat flux, and we gave that sum's delta function a Gaussian's standard deviation of 0.29 meV, which is four spacings of the lower half of the modes. The modes have Bose–Einstein statistics, and the structure is frozen at every temperature. Anharmonicity, the long free paths of sound waves, any electrons' heat and a film's interfaces are left out.", "known_error": "It usually reads low, and it failed its check on changes. For about 35 chalcogenide glasses and films at room temperature, it gave a median of about 0.75 of the measured value, and 0.6 to 1.15 for eight in ten. Most bulk selenides read about 0.7, as did Ge₂Sb₂Te₅, the best-measured film, while one laboratory's films and two Te-rich glasses mostly read high. It followed the changes among bulk Ge–Ga–Se glasses, but among like tellurides it did worse than assuming none. Other temperatures are unchecked, and many such glasses soften or crystallise below 600 K.", "at_300_k_w_per_m_k": 0.139, "along_x_y_and_z_at_300_k_w_per_m_k": [0.138, 0.135, 0.142], "by_temperature_w_per_m_k": {"100 K": 0.131, "150 K": 0.136, "200 K": 0.137, "250 K": 0.138, "300 K": 0.139, "400 K": 0.139, "500 K": 0.139, "600 K": 0.139}}, "notes_on_the_results": {"remarks": ["2 of the 6 melts showed Bragg peaks at first, and ended amorphous only when cooled again, faster."]}, "run_times": ["r²SCAN+rVV10 relaxation, perturbation theory and Allen–Feldman sums in our DFT code (100 atoms): 2,711 s on 16 vCPUs (AMD EPYC)."]}